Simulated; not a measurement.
{"formula": "C10H8AgN2O10V4", "space_group": "P-1", "property": "band gap", "method": {"name": "HSE06, without phonons or spin–orbit coupling", "program": "dft", "known_error": "In our tests HSE06 and r²SCAN disagreed on which magnets are half-metals, as on Co₂MnSi and Co₂FeSi, and we have no test of one spin's gap against measurement."}, "notes": ["HSE06 exaggerates a metal's splitting of the spins, and can make a half-metal of one that really has no such gap, or no moments.", "The calculation keeps the crystal's symmetry, so it could miss a gap that needs orbitals or charges to order, or atoms to pair.", "The remaining notes are on the crystal's structure and ground state.", "Without a U, r²SCAN+rVV10 can turn an insulating salt or complex with moments into a metal.", "r²SCAN+rVV10 can give a metal moments that are too large, or that the real one lacks, and can choose the wrong order."], "caution": "The crystal's structure or ground state is in some doubt; see the notes after the results.", "structure": {"cell": {"a": 3.537, "b": 10.353, "c": 20.99, "alpha": 89.56, "beta": 89.28, "gamma": 83.95}, "sites": [["Ag", "2i", 0.0264, 0.0781, 0.2468], ["V", "2i", 0.2376, 0.5197, 0.0593], ["V", "2i", 0.2479, 0.4893, 0.5603], ["V", "2i", 0.2777, 0.4402, 0.2159], ["V", "2i", 0.2825, 0.3803, 0.7051], ["C", "2i", 0.1921, 0.9342, 0.3695], ["C", "2i", 0.2497, 0.0614, 0.863], ["C", "2i", 0.2152, 0.8459, 0.889], ["C", "2i", 0.3358, 0.1463, 0.3742], ["C", "2i", 0.3032, 0.9109, 0.4316], ["C", "2i", 0.3777, 0.087, 0.9228], ["C", "2i", 0.343, 0.8645, 0.9498], ["C", "2i", 0.4457, 0.1305, 0.4368], ["C", "2i", 0.4303, 0.9875, 0.968], ["C", "2i", 0.4363, 0.0104, 0.467], ["O", "2i", 0.1867, 0.6664, 0.0819], ["O", "2i", 0.2057, 0.619, 0.6004], ["O", "2i", 0.2369, 0.5568, 0.2915], ["O", "2i", 0.2394, 0.5436, 0.4671], ["O", "2i", 0.2426, 0.4972, 0.7807], ["O", "2i", 0.2452, 0.5254, 0.9632], ["O", "2i", 0.2747, 0.4257, 0.1307], ["O", "2i", 0.2871, 0.3643, 0.6196], ["O", "2i", 0.3262, 0.2934, 0.2411], ["O", "2i", 0.3233, 0.2352, 0.7312], ["N", "2i", 0.1709, 0.9425, 0.8459], ["N", "2i", 0.2101, 0.0499, 0.3409], ["H", "2i", 0.0838, 0.8595, 0.3414], ["H", "2i", 0.2105, 0.1373, 0.8271], ["H", "2i", 0.1446, 0.7515, 0.8741], ["H", "2i", 0.3492, 0.2378, 0.3496], ["H", "2i", 0.2829, 0.8146, 0.4509], ["H", "2i", 0.4371, 0.185, 0.9324], ["H", "2i", 0.3672, 0.7825, 0.9823], ["H", "2i", 0.546, 0.2128, 0.4602]], "relaxed_in": "r²SCAN+rVV10", "starting_structure": "a measured one from the Crystallography Open Database"}, "values": {"band_gap_eV": 0.0, "gap_of_one_spin_eV": 2.54, "sizes_of_the_largest_moments_within_atomic_spheres_μB": {"V": 0.28, "O": 0.1}}, "ground_state": {"method": "r²SCAN+rVV10", "program": "dft", "energy_above_hull_meV_per_atom": 188, "band_gap_eV": 0.0, "magnetic_order": "ferromagnetic", "kind_of_order_is_decided_in_this_method": false}, "notes_on_the_results": {"notes": ["It is a half-metal in HSE06: the minority spin has a gap of 2.54 eV, with the Fermi level about 1.3 eV above the gap's lower edge.", "In r²SCAN+rVV10 it is a half-metal too.", "The remaining notes are on the crystal's structure and ground state.", "The magnetic order is undecided, since the lowest states are too close to rank with confidence.", "The ground state's Fermi level lies about 0.4 eV above a gap of about 0.4 eV, with 2 electrons between them for every 70 atoms, and about 0.3 eV below a gap of about 0.3 eV, with 2 holes between them for every 70 atoms."]}, "run_times": {"this_property": ["HSE06 single point with band energies, 2 runs (70 atoms, 14 k-points, bands at 6 k-points, spin-polarised): 2.0 to 2.1 min each on 32 vCPUs (AMD EPYC).", "PBEsol+U single point, 2 runs (70 atoms, 6 k-points, spin-polarised): 8 s each on 16 vCPUs (AMD EPYC).", "PBEsol+U search for the lowest filling of the orbitals (70 atoms, 6 k-points, spin-polarised, light settings): 40 s on 16 vCPUs (AMD EPYC).", "Together these used 2.4 vCPU-hours."]}}